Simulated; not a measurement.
{"formula": "BaSrZnP2", "space_group": "Cmc2_1", "property": "large polarons", "method": {"name": "r²SCAN+rVV10, by Fröhlich's model and Feynman's solution of it, from the band masses, the Born charges and the vibrations at Γ, with the response to a field in r²SCAN", "program": "dft", "known_error": "In our tests on six simple semiconductors and halides, the electrons' coupling lay within 20% of the value that follows from measurements in five (listed by Devreese, arXiv:cond-mat/0004497) and was half of it in CuCl (whose measured phonon we took from memory), and holes, edges of d or f bands and compounds of Pb, Bi or Po weren't tested."}, "notes": ["Masses are in electron masses, at the polar phonons' energy from each band edge, and α is the Fröhlich coupling. The model leaves out short-range forces, which can trap a carrier whatever its α.", "Here k is in the reciprocal vectors of the cell that is given."], "caution": "Some of these results are doubtful; see the notes after them.", "structure": {"cell": {"a": 4.283, "b": 16.691, "c": 7.419}, "sites": [["Ba", "4a", 0, 0.2057, 0], ["Sr", "4a", 0, 0.0317, 0.3166], ["Zn", "4a", 0, 0.4109, 0.167], ["P", "4a", 0, 0.1582, 0.594], ["P", "4a", 0, 0.4436, 0.5218]], "relaxed_in": "r²SCAN+rVV10", "starting_structure": "a calculated one, made by putting other elements into a structure from the Materials Project or the Crystallography Open Database and relaxing it with the learned potential PET-OMat"}, "values": {"electron_frohlich_coupling": 0.807, "electron_polaron_binding_meV": 25, "electron_polaron_mass_m_e": 0.41, "hole_frohlich_coupling": 0.854, "hole_polaron_binding_meV": 26, "hole_polaron_mass_m_e": 0.48, "mean_longitudinal_polar_phonon_meV": 31}, "ground_state": {"method": "r²SCAN+rVV10", "program": "dft", "energy_above_hull_meV_per_atom": 0, "magnetic_order": "none"}, "notes_on_the_results": {"notes": ["ε∞ is 8.71 and ε₀ is 17.3, and 1/ε∞ − 1/ε₀, as a mean over directions, is 0.0569. The longitudinal polar modes that screen most lie between 17 and 37 meV.", "Electrons, at the zone-boundary point k = (0, 1, 0): the conductivity mass is 0.35, and α uses ⟨√m⟩² = 0.43. Summed over the polar modes, α is 0.81, and with a mean phonon of 31 meV the length √(ħ/2mω) is 17.1 Å. The polaron is bound by 24.9 meV, and its mass is 0.41. With the band's anisotropy, the coupling is taken to add to the polaron's mass as α = 0.97 would in a round band. By direction and band, the masses run from about 0.16 to 1.0 or more, so one mass stands for them only roughly.", "Holes, at Γ: the conductivity mass is 0.40, and α uses ⟨√m⟩² = 0.48. Summed over the polar modes, α is 0.85, and with a mean phonon of 30 meV the length √(ħ/2mω) is 16.2 Å. The polaron is bound by 26.3 meV, and its mass is 0.48. With the band's anisotropy, the coupling is taken to add to the polaron's mass as α = 1.02 would in a round band. By direction and band, the masses run from about 0.19 to 1.1 or more, so one mass stands for them only roughly.", "With so narrow a calculated gap, ε∞ and a light band's mass can be far off, and the polarons' values with them.", "The remaining notes are on the crystal's structure and ground state.", "At its size, the gap in r²SCAN+rVV10 is typically 20 to 40% too narrow, by our tests, and can be under half the real one."]}, "run_times": {"this_property": ["r²SCAN+rVV10 finite-difference Γ-point phonons with their ground state (10 atoms, 120 k-points): 4.1 min on 4 vCPUs (AMD EPYC 9R45).", "r²SCAN DFPT permittivity and Born charges with their ground state (10 atoms, 120 k-points, further k-points of its own for the field's response): 8.5 min on 4 vCPUs (AMD EPYC 7R13).", "r²SCAN+rVV10 single point with band energies, 2 runs (10 atoms, 120 k-points, bands at 56 k-points): 11 s each on 16 vCPUs (AMD EPYC).", "r²SCAN+rVV10 single point with band energies (10 atoms, 120 k-points, bands at 7 k-points): 17 s on 4 vCPUs (AMD EPYC).", "Together these used 57 vCPU-minutes."]}}